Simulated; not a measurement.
{"formula": "Sm2Pt6P3", "space_group": "I4_1/amd", "property": "orbital make-up of the electronic states", "method": {"name": "r²SCAN, with Löwdin's projections of the states", "program": "our DFT code", "known_error": "In our tests on 61 crystals, our DFT code and VASP agreed within 0.05 eV on a centre and 1 point on a share nine times in ten, but another choice of orbitals often changes a share by 10 to 60% of itself, and typically moves a centre by 0.1 eV, or by 0.3 for an early metal's d and 0.7 for a metal's p."}, "notes": ["Our DFT code projects the states on free atoms' orbitals, made orthogonal by Löwdin's method, and our own script averages over energy, so counts and shares are approximate.", "A shell's centre is the mean energy of the middle 80% of its filled states, over all its element's atoms, and its marks are the means around their 10% and 90% points. Its count includes its share of the bonds, so a formally empty shell has one too.", "Energies are from the Fermi level, and states are counted down to −12 eV, or −17 for Sm 5d and P 3p. A shell may have gaps between its marks, so its centre is a mean and needn't be a level. Weight in a distant band can pull a mark far out, and the centre too.", "Densities of states are of both spins, and are converged to about 5%, except beside narrow peaks and in dips. Those at the Fermi level are averaged over about 0.1 eV, so beside a steep edge they take in its tail.", "The rest of the states lies in shells that aren't named, such as most elements' outer s, or in no orbital, as between the atoms. Most metals' empty p shells aren't projected on, so their neighbours' counts and shares take in part of that weight.", "The d shell of Sm is wide enough to take in part of the neighbours' states, so its weight in the filled states and at the Fermi level can be too high.", "These states are calculated without spin–orbit coupling, which would split Pt 5d.", "The remaining notes are on the crystal's structure and ground state.", "Sm is calculated as trivalent, with its 4f electrons held in the core, so their moment and levels are left out. Its PAW file is pslibrary's, regenerated with an added f projector that was set by agreement with VASP.", "The ground state's values with spin–orbit coupling are our DFT code's without it, plus the changes that VASP finds in r²SCAN, since our DFT code can't add it with our PAW files that hold 4f electrons in the core."], "values": {"filled_shells": {"Sm 5d": {"electrons_per_atom": 2.2, "centre_eV": -3.58, "lower_mark_eV": -9.0, "upper_mark_eV": -0.7}, "Pt 5d": {"electrons_per_atom": 8.8, "centre_eV": -3.9, "lower_mark_eV": -6.4, "upper_mark_eV": -1.7}, "P 3p": {"electrons_per_atom": 3.6, "centre_eV": -5.42, "lower_mark_eV": -7.7, "upper_mark_eV": -1.2}}, "states_at_the_fermi_level_per_eV_per_atom": 0.47, "mean_states_per_eV_per_atom_in_ranges_from_the_fermi_level": {"−1.5 to 0 eV": 0.43, "−0.3 to 0 eV": 0.44, "0 to 0.3 eV": 0.41, "0 to 1.5 eV": 0.37}, "shares_at_the_fermi_level_percent": {"Pt 5d": 51, "Sm 5d": 17, "P 3p": 17, "the rest": 15}, "states_at_the_fermi_level_per_eV_per_atom_of_its_element": {"Sm 5d": 0.44, "Pt 5d": 0.44, "P 3p": 0.29}}, "structure": {"origin_choice": 2, "cell": {"a": 4.11, "c": 45.646}, "sites": [["Sm", "8e", 0, 0.25, 0.1745], ["Pt", "8e", 0, 0.25, 0.1007], ["Pt", "8e", 0, 0.25, 0.2747], ["Pt", "8e", 0, 0.25, 0.7726], ["P", "4a", 0, 0.75, 0.125], ["P", "8e", 0, 0.25, 0.0496]], "relaxed_in": "r²SCAN", "starting_structure": "a calculated one from the Materials Project"}, "ground_state": {"method": "r²SCAN", "program": "our DFT code", "energy_above_hull_meV_per_atom": 1, "magnetic_order_without_4f_moments": "none"}, "notes_on_the_results": {"notes": ["Within 1.5 eV of the Fermi level the density of states, per eV and atom and averaged over about 0.1 eV, is highest (0.55) at −1.30 eV. Within 1.5 eV of the Fermi level it is lowest (0.28) at +0.85 eV."]}, "run_times": {"this_property": ["Our DFT code, r²SCAN single point with density of states (22 atoms, 9×9×9 k-mesh, 16×16×16 k-mesh for the density of states): 2.8 min on 16 vCPUs (AMD EPYC)."]}}